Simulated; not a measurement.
{"title": "A matched pair for the selective deposition of Ru: RuO₄, with EtOH as the inhibitor, on TiN(100) and on Si₃N₄", "precursor": "RuO₄ [ruthenium tetroxide]", "inhibitor": "EtOH [ethanol]", "co-reactant": "H₂ [hydrogen]", "series": ["Selective deposition: each precursor, after EtOH [ethanol], on two surfaces. The first is bare TiN(100), and the second is amorphous Si₃N₄ with 4.3 NH₂ and 4.3 NH per nm²", "Selective deposition: RuO₄ [ruthenium tetroxide], after each inhibitor, on two surfaces. The first is bare TiN(100), and the second is amorphous Si₃N₄ with 4.3 NH₂ and 4.3 NH per nm²"], "method": "Plane-wave PAW DFT, on periodic slabs. Learned potentials quenched any glass and proposed the poses and paths, and r²SCAN+rVV10 refined the lowest, so it gives the structures, bond lengths and charges. The other functionals' energies are single points on those structures, with hybrids only where the slab has a gap. A lower pose or path may exist, and only a few sorts of first reaction were searched. On a layer those were up to three sorts at what is left of the surface, and one attack on the inhibitor.", "known_errors": "Such calculations failed our test of whether they predict a measured selectivity. A kinetic rule, which we fixed beforehand, turned their energies into a call of growth on one surface, on the other, or with no selectivity. It was right for 22 of 50 published cases (44%), where always saying “no selectivity” is right for 25. Of the 25 selective cases it got 6 and had 3 backwards, and it called 9 of the other 25 selective. Where all the functionals agreed it was right for 19 of 38. On 24 further cases it got 11, as does that same guess. This tests the slabs, the energies and that rule together, and says nothing of any one energy's accuracy. The simpler comparisons of rates that are given here weren't tested themselves, and neither they nor the methods' agreement should be read as a forecast of whether or where a film grows. Each surface is one small, ideal patch, which is taken to stay as it is. A rate is that of the most reactive site that was found, however scarce, so a face with few such sites can seem as reactive as one with many. Steps, grain boundaries, dirt, later reactions, the precursor's decomposition in the gas and the growth of nuclei are left out, so a ratio of first steps' rates isn't a film's selectivity. This method's transition states missed our check against measurements: r²SCAN+rVV10 put 18 of 19, mostly of small molecules on silicon and metals, lower against the gas than experiments do, and was off by 0.38 eV on average (76% of their mean size, or 3.7 decades in a rate at 250 °C), and rev-vdW-DF2 by 0.30 eV (59%). A second check judged r²SCAN+rVV10's mean errors by pass marks that we fixed beforehand. Its measurements are mostly of small molecules, and its desorptions mostly of weakly bound ones, near 200 K. The 55 free-energy barriers to desorption from metals were 22% off, mostly too high, which passes, but is no better than guessing one value for all (rev-vdW-DF2 was 30% off, mostly too low, and misses). Without Au and Ag r²SCAN+rVV10's error is 32%, which would miss. The 31 on bare oxides and graphite were 18% off, which passes (rev-vdW-DF2 was 29% off, and misses). The 20 prefactors of desorption were 1.5 decades off, mostly too high, which only just passes, but is no better than guessing one value for all. The 16 free-energy barriers to a first reaction on metals were 26% off, mostly too low, which misses (rev-vdW-DF2 was 26% off, mostly too low, and misses). The 14 free-energy barriers to a layer's decomposition on metals were 51% off, mostly too high, which misses, and is no better than guessing one value for all (rev-vdW-DF2 was 50% off, and misses). The worst was four times too high, in a perfect layer that left its fragments no free site, and 3 more layers gave no value. The 10 chances that a precursor reacts at a collision were 4.2 decades off, too high in 8, which misses, and is no better than guessing one value for all (rev-vdW-DF2 was 4.0 decades off, too high in 8, and misses). About half of those references are our estimates from the dose that saturates a face, whereas the calculation is for its best site. The 12 chances that H₂ or CH₄ reacts at a collision with a metal were 1.6 decades off, too high in 12, which passes (rev-vdW-DF2 was 1.0 decades off, too high in 10, and passes). The 43 full layers' densities were 27% off, which misses. On metals the outcome was right for 42 of 43 molecules that react on heating, and 18 of 27 that leave whole, which misses. Another 5 of its slowest cases hadn't ended. No rate was checked for a precursor of Mo, Ru or Hf, on a native oxide, or for any precursor on a layer. The Si₃N₄ slab isn't in its lowest form. The values here count from the slab as it was prepared, unless they say otherwise.", "definitions": "Energies are electronic ones, in eV, with no zero-point term. A binding energy, a top and a reaction energy count from the surface and the molecule apart, and are negative where they lie lower. A reaction's top is its highest saddle, or what stands in for one, and its products may lie higher still. Its barrier is that top above the whole molecule's bound state, as it's given. No barrier was searched between that state and the gas or a path's start, so the desorption barrier is taken as the binding's size. A reaction's values are those of the site where its path was followed, and its product may lie lower at another. A table of the fastest reaction's rates takes each method's own fastest at each temperature. But on a layer each reaction's way in from the gas was followed too, and gives the top where it's the harder step. A layer's loss counts from the intact layer, with any co-reactant apart. It's that of one of the better-held molecules, so a weaker one may go sooner, and the last ones later. A method that has no value for it is given r²SCAN+rVV10's in the fates. Those and the uptakes are a freshly dosed layer's, before any co-reactant. A star marks what is bound to the surface, and ·H a molecule or ligand that has taken up a hydrogen.", "rates": {"about": "Rates are by transition-state theory, from each named method's energies on r²SCAN+rVV10's structures, with a value for each temperature. The spread is the range of the methods' logarithms. rev-vdW-DF2 and optB88-vdW are close kin, so their agreement shows little. Gases are ideal, with their translation, rigid rotation, symmetry number and spin. Calculated vibrations are r²SCAN+rVV10's harmonic ones, of the whole molecule and of the surface's light atoms that it engages. A small imaginary one counts as real, and any under 50 cm⁻¹ is raised to that. Vibrations from the clean face are r²SCAN+rVV10's harmonic ones for the same sort of state without the inhibitor, so they leave out any entropy that crowding takes. Estimated vibrations come from a rule of ours, which turns a gas's rigid motions into soft vibrations and is fitted to calculated ones, so their prefactors are only typical ones. On 919 calculated states, most of them outside that fit, it misses the free energy's thermal part by 12% on average (about 13-fold in a rate at 280 °C), and by far more with bulky ligands, so it's shifted to match a like calculated state where there is one. Every site is taken to cover 0.2 nm², to match the calculated one, to ignore its neighbours and to trap each molecule that strikes it while it's empty. Desorption follows from that by detailed balance. “At once” marks a constant over kT/h, about 10¹³ s⁻¹, where this theory fails and no spread is given. A reaction's rate is how fast an unreacted site is converted for good, if that were its only reaction. A product can fall back until its by-product leaves, or until a further step uses it up, which is assumed to take a second. Only the time that a site spends unreacted is counted, so a rate can exceed that step's. A layer's group that leaves as a molecule counts as lost only once it's in the gas. An H atom that splits off an arriving molecule on a metal is assumed not to return. The rate includes the wait for a molecule, so it can't exceed the collisions, and methods that all reach that limit may still differ on the barrier. Tunnelling, other conformers and a weakly bound molecule's free gliding are left out, so the spread isn't the whole error. These are single steps on an ideal face, and not rates of growth.", "celsius": [150, 250, 350], "pressures_Pa": {"precursor": 10, "inhibitor": 100, "co-reactant": 100}}, "surfaces": {"TiN(100)": {"is": "bare TiN(100)", "work_function_eV": {"r²SCAN+rVV10": 2.79}}, "Si₃N₄": {"is": "amorphous Si₃N₄ with 4.3 NH₂ and 4.3 NH per nm²", "note": "This is one patch of 1.2 nm² of one glass, whose sites differ from each other and from other patches'. Its top has tetrahedra that share an edge, which may be unusually reactive.", "slab's_band_edges_from_the_vacuum_eV": {"r²SCAN+rVV10": {"highest_filled": -4.53, "lowest_empty": -0.76}, "HSE06-D3(BJ)": {"highest_filled": -5.15, "lowest_empty": -0.75}}}}, "precursor_on_the_clean_surfaces": {"TiN(100)": {"cell": "1.16 nm², 104 atoms before the gas, 3×3 k-points and 540 eV", "doubts": ["Some of these results are doubtful; see the notes after them."], "whole_molecule": {"held_by": "4 bonds between its O and the face's Ti and 1 bond between its Ru and the face's N", "shortest_distances_Å": {"its O to the face's Ti": 1.73, "its Ru to the face's N": 1.98}, "its_most_stretched_bond": "Ru–O, by 22%", "bader_charge_of_the_bound_molecule_e": -2.63, "binding_energy_eV": {"r²SCAN+rVV10": -8.75, "rev-vdW-DF2": -7.29, "optB88-vdW": -7.72, "spread": "1.46 eV (17%)"}, "vibrations": "calculated", "desorption": {"log10_rate_constant_per_second": {"r²SCAN+rVV10": [-85.8, -66.1, -52.7], "rev-vdW-DF2": [-68.4, -51.9, -40.8], "optB88-vdW": [-73.5, -56.1, -44.3], "spread": [17.4, 14.2, 11.9]}}}, "fastest_reaction_by_r²SCAN+rVV10_at_250_C": {"equation": "RuO₄ → RuO₂* + O* + O*, in which further bonds part too", "doubts": ["Some of these results are doubtful; see the notes after them."], "sort": "scission of its Ru–O bond", "lengths_at_its_top_Å": {"Ru–O, parting": 2.93}, "bader_charge_of_the_gas's_atoms_at_its_end_e": -3.13, "reaction_energy_eV": {"r²SCAN+rVV10": -7.85, "rev-vdW-DF2": -6.43, "optB88-vdW": -6.95, "spread": "1.42 eV (18%)"}, "vibrations": "calculated", "notes_on_the_results": {"doubts": ["By r²SCAN+rVV10 at 250 °C its product mostly falls back, so its rate rests on the assumed further step, and would be higher if that is quicker.", "One of its bonds parts where no saddle was located, so its saddle is that of another stage.", "Bonds other than its own changed too, and the energies include that."]}}, "notes_on_the_results": {"doubts": ["The bound molecule has a bond far longer than in the gas (Ru–O, by 22%), so it's only loosely called whole."]}}, "Si₃N₄": {"cell": "1.16 nm², 105 atoms before the gas, 1×1 k-points and 540 eV", "doubts": ["Some of these results are doubtful; see the notes after them."], "whole_molecule": {"held_by": "2 bonds between its O and the face's Si and 2 bonds between its Ru and the face's N", "shortest_distances_Å": {"its O to the face's Si": 1.71, "its Ru to the face's N": 2.25}, "its_most_stretched_bond": "Ru–O, by 12%", "bader_charge_of_the_bound_molecule_e": -1.37, "binding_energy_eV": {"r²SCAN+rVV10": -1.02, "rev-vdW-DF2": -0.7, "optB88-vdW": -0.89, "HSE06-D3(BJ)": -0.78, "spread": "0.32 eV (31%)"}, "vibrations": "calculated", "desorption": {"log10_rate_constant_per_second": {"r²SCAN+rVV10": [6.9, 9.0, 10.4], "rev-vdW-DF2": [10.8, 12.2, 13.1], "optB88-vdW": [8.5, 10.3, 11.5], "HSE06-D3(BJ)": [9.8, 11.4, 12.4], "spread": [3.9, 3.2, 2.7]}}}, "fastest_reaction_by_r²SCAN+rVV10_at_250_C": {"equation": "RuO₄ → RuO₄*, with new covalent bonds", "doubts": ["Some of these results are doubtful; see the notes after them."], "sort": "a reaction in which the face's Si–N bond parts", "lengths_at_its_top_Å": {"Si–N, parting": 2.58, "O–N, forming": 2.94, "O–Si, forming": 3.66}, "bader_charge_of_the_gas's_atoms_at_its_end_e": -1.26, "reaction_energy_eV": {"r²SCAN+rVV10": -1.44, "rev-vdW-DF2": -0.91, "optB88-vdW": -1.12, "HSE06-D3(BJ)": -1.99, "spread": "1.08 eV (75%)"}, "vibrations": "calculated and estimated", "notes_on_the_results": {"doubts": ["Its top has no imaginary vibration among the atoms that were moved, so it's very flat, or needs more of the face to move.", "Its reaction energy is that of a lower form of the product, to which no way was calculated."]}}, "other_reactions": [{"equation": "N–H* + RuO₄ → N–RuO₃(OH)*", "doubts": ["Some of these results are doubtful; see the notes after them."], "r²SCAN+rVV10": {"reaction_energy_eV": -0.33}, "notes_on_the_results": {"doubts": ["At 250 °C its product mostly falls back.", "The total spin changes on its way, and that crossing wasn't calculated.", "A path with a saddle 0.94 eV lower was passed over, for its poorer product or its other stages."]}}], "notes_on_the_results": {"doubts": ["In r²SCAN+rVV10 both the bound molecule and the face have gained spin, so an electron has probably moved between them, and the binding includes that.", "D3's coefficients for Ru switch near these structures, by a step of about 0.11 eV for each such atom, so HSE06-D3(BJ)'s values are less sure.", "The program warned of the electronic state or energy of the bound molecule (changed order)."]}}}, "inhibitor_on_the_clean_surfaces": {"TiN(100)": {"cell": "1.16 nm², 104 atoms before the gas, 3×3 k-points and 540 eV", "whole_molecule": {"held_by": "1 bond between its O and the face's Ti and 1 hydrogen bond between its H and the face's N", "shortest_distances_Å": {"its O to the face's Ti": 2.28, "its H to the face's N": 2.18}, "bader_charge_of_the_bound_molecule_e": -0.03, "binding_energy_eV": {"r²SCAN+rVV10": -0.9, "rev-vdW-DF2": -0.77, "optB88-vdW": -0.86, "spread": "0.13 eV (14%)"}, "vibrations": "calculated", "desorption": {"log10_prefactor_per_second_at_250_C": 16.7, "log10_rate_constant_per_second": {"r²SCAN+rVV10": [7.2, 9.0, 10.2], "rev-vdW-DF2": [8.7, 10.2, 11.2], "optB88-vdW": [7.6, 9.4, 10.5], "spread": [1.5, 1.2, 1.0]}}}, "fastest_reaction_by_r²SCAN+rVV10_at_250_C": {"equation": "EtOH → OEt* + H*, by O–H scission, with the H going to the face's N", "doubts": ["Some of these results are doubtful; see the notes after them."], "sort": "scission of its O–H bond at the face's N", "lengths_at_its_top_Å": {"O–H, parting": 1.27, "H–N, forming": 1.26}, "bader_charge_of_the_gas's_atoms_at_its_end_e": -0.27, "vibrations": "calculated", "log10_prefactor_per_second_at_250_C": 12.6, "notes_on_the_results": {"doubts": ["By r²SCAN+rVV10 at 250 °C its H could return within a second, so its rate holds only if that H is carried off."]}}, "other_reactions": [{"equation": "EtOH → C₂H₅O* + H*, by C–H scission, with the H going to the face's N", "notes_on_the_results": {"doubts": ["At 250 °C its product mostly falls back."]}}, {"equation": "EtOH → C₂H₅O* + H*, by C–H scission, on the face's metal atoms"}]}, "Si₃N₄": {"cell": "1.16 nm², 105 atoms before the gas, 1×1 k-points and 540 eV", "whole_molecule": {"held_by": "1 hydrogen bond between its H and the face's N and 2 hydrogen bonds between its O and the face's H", "shortest_distances_Å": {"its H to the face's N": 1.91, "its O to the face's H": 2.01}, "bader_charge_of_the_bound_molecule_e": -0.04, "binding_energy_eV": {"r²SCAN+rVV10": -0.88, "rev-vdW-DF2": -0.81, "optB88-vdW": -0.9, "HSE06-D3(BJ)": -0.88, "ωB97M-V": -0.84, "spread": "0.09 eV (10%)"}, "vibrations": "calculated", "desorption": {"log10_prefactor_per_second_at_250_C": 16.6, "log10_rate_constant_per_second": {"r²SCAN+rVV10": [7.3, 9.1, 10.3], "rev-vdW-DF2": [8.1, 9.7, 10.8], "optB88-vdW": [7.1, 8.9, 10.1], "HSE06-D3(BJ)": [7.4, 9.1, 10.3], "ωB97M-V": [7.8, 9.5, 10.6], "spread": [1.0, 0.8, 0.7]}}}, "fastest_reaction_by_r²SCAN+rVV10_at_250_C": {"equation": "EtOH → OEt* + H*, by O–H scission, opening one of the face's Si–N bonds", "doubts": ["Some of these results are doubtful; see the notes after them."], "sort": "scission of its O–H bond", "lengths_at_its_top_Å": {"O–H, parting": 1.87, "N–Si, parting": 1.9, "H–N, forming": 1.02, "O–Si, forming": 2.41}, "bader_charge_of_the_gas's_atoms_at_its_end_e": -0.49, "vibrations": "calculated", "log10_prefactor_per_second_at_250_C": 11.8, "notes_on_the_results": {"doubts": ["Its reaction energy is that of a lower form of the product, to which no way was calculated."]}}, "other_reactions": [{"equation": "NH₂* + EtOH → OEt* + NH₃", "r²SCAN+rVV10": {"reaction_energy_with_the_by_product_in_the_gas_eV": -0.73}}]}}, "inhibitor_layers": {"TiN(100)": {"form": "a layer of C₂H₅O from EtOH, held by O–Ti bonds (EtOH → C₂H₅O* + ½ H₂)", "molecules_in_the_cell": 12, "molecules_per_nm2": 6.7, "bonds_to_the_face": {"O–Ti": {"for_each_molecule": 1.0, "mean_Å": 1.82}}, "share_of_the_face_hidden_from_above": 0.98, "widest_opening_from_above_Å": 0.5, "widest_opening_with_one_missing_Å": 2.6, "energy_of_adding_the_first_eV": {"r²SCAN+rVV10": -1.43, "rev-vdW-DF2": -1.22, "optB88-vdW": -1.38, "spread": "0.21 eV (15%)"}, "loss_by_heat": {"equation": "C₂H₅O* → C₂H₅* + O*", "doubts": ["Some of these results are doubtful; see the notes after them."], "reaction_energy_eV": {"r²SCAN+rVV10": 0.72, "rev-vdW-DF2": 0.97, "optB88-vdW": 0.84, "spread": "0.25 eV (35%)"}, "vibrations": "calculated and estimated", "log10_rate_of_crossing_its_top_per_molecule_per_second": {"r²SCAN+rVV10": [-9.0, -4.7, -1.7], "rev-vdW-DF2": [-9.2, -4.8, -1.8], "optB88-vdW": [-8.1, -3.9, -1.1], "spread": [1.1, 0.9, 0.7]}, "notes_on_the_results": {"doubts": ["By r²SCAN+rVV10 at 250 °C its product mostly falls back, so its rate of crossing is an upper limit on its decomposing by this path.", "In C₂H₅O* → C₂H₅* + O* nothing was followed to the gas. Its products lie where the path ended, which may be far above their lowest places. So the molecule may decompose nearly as fast as it crosses that top."]}}, "loss_by_H₂": {"equation": "C₂H₅O* + H₂ → EtOH + H*", "note": "In r²SCAN+rVV10 its top is crossed far faster than this, and the rate is set by the escape of what leaves.", "reaction_energy_with_the_by_product_adsorbed_eV": {"r²SCAN+rVV10": 0.4, "rev-vdW-DF2": 0.48, "optB88-vdW": 0.53, "spread": "0.13 eV (32%)"}, "reaction_energy_with_the_by_product_in_the_gas_eV": {"r²SCAN+rVV10": 2.13, "rev-vdW-DF2": 2.01, "optB88-vdW": 2.23, "spread": "0.22 eV (10%)"}, "vibrations": "calculated", "log10_rate_per_molecule_per_second": {"rev-vdW-DF2": [-15.9, -11.3, -8.1], "optB88-vdW": [-18.5, -13.4, -9.9]}}}, "Si₃N₄": {"form": "a layer of C₂H₅O and H from EtOH, held by O–Si bonds, in which each molecule has opened one of the face's own bonds (EtOH → C₂H₅O* + H*)", "doubts": ["Some of these results are doubtful; see the notes after them."], "molecules_in_the_cell": 2, "molecules_per_nm2": 1.7, "height_Å": 3.8, "bonds_to_the_face": {"O–Si": {"for_each_molecule": 1.0, "mean_Å": 1.65}}, "share_of_the_face_hidden_from_above": 0.34, "widest_opening_from_above_Å": 6.7, "widest_opening_with_one_missing_Å": 8.9, "face's_protons_left_in_the_cell": {"N–H": 17}, "energy_of_adding_the_first_eV": {"r²SCAN+rVV10": -1.98, "rev-vdW-DF2": -1.71, "optB88-vdW": -1.88, "HSE06-D3(BJ)": -1.9, "ωB97M-V": -1.98, "spread": "0.27 eV (14%)"}, "notes_on_the_results": {"doubts": ["By r²SCAN+rVV10 this form wouldn't be taken up in 100 s at 100 Pa and then stay for a second, between 100 and 300 °C, so the layer may not form.", "The layer that we call full hides 34% of the face, not counting the face's own groups, and has an opening 6.7 Å wide. One more molecule can be added, and only our criterion on its energy stops the layer there."]}}}, "precursor_on_a_full_layer": {"TiN(100)": {"cell": "1.78 nm², with 256 atoms in the slab and its layer, 2×2 k-points and a cutoff of 540 eV", "doubts": ["Some of these results are doubtful; see the notes after them."], "not_searched": ["No further reaction was searched, since in the learned potential the precursor reacts freely with the face itself."], "whole_molecule": {"held_by": "the charge that it has traded with the surface, with no bond or hydrogen bond, going by distances", "shortest_distances_Å": {"its O to an inhibitor's H": 2.35}, "height_of_its_Ru_above_the_undisturbed_layer's_highest_heavy_atom_Å": 2.4, "bader_charge_of_the_bound_molecule_e": -0.59, "binding_energy_eV": {"r²SCAN+rVV10": -1.09, "rev-vdW-DF2": -0.93, "optB88-vdW": -1.1, "spread": "0.17 eV (16%)"}, "vibrations": "estimated", "desorption": {"log10_prefactor_per_second_at_250_C": 15.4, "log10_rate_constant_per_second": {"r²SCAN+rVV10": [3.7, 6.0, 7.5], "rev-vdW-DF2": [5.7, 7.6, 8.8], "optB88-vdW": [3.6, 5.9, 7.4], "spread": [2.1, 1.7, 1.4]}}}, "notes_on_the_results": {"doubts": ["The bound precursor is partly or wholly an ion, with no bond to the face or the layer. Such ions repel, so this binding holds only for about one to a cell, and doesn't show that they would fill the sites. No hybrid checked that transfer of charge, which semilocal functionals tend to overstate."]}}, "Si₃N₄": "It wasn't calculated, since this layer isn't shown to stay at any of these temperatures, by any of the methods."}, "precursor_on_a_layer_with_one_molecule_missing": {"TiN(100)": {"cell": "1.78 nm², with 248 atoms in the slab and its layer, 2×2 k-points and a cutoff of 540 eV", "whole_molecule": {"held_by": "bonding of its O to the face's Ti, bonding of its Ru to an inhibitor's O and bonding of its Ru to the face's N", "shortest_distances_Å": {"its O to the face's Ti": 1.72}, "height_of_its_Ru_above_the_undisturbed_layer's_highest_heavy_atom_Å": -2.1, "bader_charge_of_the_bound_molecule_e": -1.88, "binding_energy_eV": {"r²SCAN+rVV10": -6.67, "rev-vdW-DF2": -5.25, "optB88-vdW": -5.69, "spread": "1.42 eV (21%)"}, "vibrations": "estimated", "desorption": {"log10_prefactor_per_second_at_250_C": 17.8, "log10_rate_constant_per_second": {"r²SCAN+rVV10": [-61.3, -46.2, -35.9], "rev-vdW-DF2": [-44.4, -32.5, -24.5], "optB88-vdW": [-49.7, -36.8, -28.0], "spread": [16.9, 13.7, 11.4]}}}, "reactions": "No further reaction was searched, since in the learned potential the precursor reacts freely with the face itself. The products of scission of its Ru–O bond didn't keep their bonds as DFT relaxed them."}, "Si₃N₄": "It wasn't calculated, since this layer isn't shown to stay at any of these temperatures, by any of the methods."}, "comparison": {"about": "These are calculated steps on ideal slabs, and no forecast of whether or where a film grows, even where the methods agree. A rule that we built on such steps called 22 of 50 published cases of selective deposition rightly (44%), where always saying “no selectivity” gets 25. What follows comes from the same states as the rates above. The precursor's uptake is how often an empty site gains it for at least a second. Where the bound molecule stays that long, every collision is assumed to count, less any that a calculated saddle before that state turns back. Otherwise it's the collisions times the chance of its likeliest reaction that leaves its central atom there. It has a range where a product can fall back or carry that atom off, or where the whole molecule, if it ignored its neighbours, would fill most sites but leaves within a second, as the further step that uses that state up takes a second or no time. Where r²SCAN+rVV10 has a by-product leave within that second, its calculated exit is the further step, and gives no range. By our own criterion the inhibitor stays where a lone molecule takes the layer's form within 100 s at 100 Pa, and then can't return to the gas within a second. A form that loses an H to a metal, or an acidic one to a bare metallic nitride's N or a metal's adsorbed O (whose hop to the metal is assumed), stays instead unless it's over 0.2 eV uphill in free energy, with that H adsorbed or gone as H₂ at 0.1 Pa, and always where we lack the H's energy. The layer is then taken to be complete, unless heat removes one of its molecules, or takes one over the top of a scission on a metal (other than a β hydrogen's), within a second, which may only thin it, and the precursor then has no rate. Nor has it where a form that wouldn't last crosses such a top, or loses one of two fragments other than H, sooner than it returns to the gas. Otherwise, where no form stays the surface is taken to be clean, though a few molecules may still break there, and where only another form does, whose layer wasn't calculated, the precursor has no rate. A layer is full by our own cut-off on what a further molecule gains, and a missing molecule's site is as it was before the inhibitor came. Further bonds, cross-links and reactions of a molecule's leftover ligands are left out, and only a few sorts of loss were searched. A form that has given off a by-product is assumed not to return, though on a hydroxylated oxide it might, by taking a neighbouring OH's proton.", "the_inhibitor's_fate": {"TiN(100)": {"r²SCAN+rVV10": ["stays", "stays", "stays"], "rev-vdW-DF2": ["stays", "stays", "stays"], "optB88-vdW": ["stays", "stays", "stays"]}, "Si₃N₄": {"r²SCAN+rVV10": ["doesn't stay by the paths that were found", "doesn't stay by the paths that were found", "doesn't stay by the paths that were found"], "rev-vdW-DF2": ["doesn't stay by the paths that were found", "doesn't stay by the paths that were found", "doesn't stay by the paths that were found"], "optB88-vdW": ["doesn't stay by the paths that were found", "doesn't stay by the paths that were found", "doesn't stay by the paths that were found"], "HSE06-D3(BJ)": ["doesn't stay by the paths that were found", "doesn't stay by the paths that were found", "doesn't stay by the paths that were found"], "ωB97M-V": ["doesn't stay by the paths that were found", "doesn't stay by the paths that were found", "doesn't stay by the paths that were found"]}}, "log10_of_the_precursor's_uptake_on_TiN(100)_over_that_on_Si₃N₄": {"without the inhibitor": {"r²SCAN+rVV10": ["7.5 to 10.4", "6.9 to 9.2", "6.4 to 8.4"], "rev-vdW-DF2": [9.5, 9.0, "7.8 to 10.1"], "optB88-vdW": [7.9, 7.3, "6.7 to 8.4"], "spread": [2.5, 2.1, 1.7]}}, "at_250_C": {"the inhibitor": "By r²SCAN+rVV10, on TiN(100) the inhibitor stays, and on Si₃N₄ it doesn't stay by the paths that were found. On TiN(100) the layer's form lasts only if the H that it loses is carried off. On Si₃N₄ the inhibitor would react in about 10^3.8 s, so a longer dose or a slightly lower barrier would leave some of it. ", "without the inhibitor": "By r²SCAN+rVV10, on TiN(100) the precursor binds by 8.8 eV and stays, and is assumed to be taken up at every collision, which is an upper limit, as any barrier on its way in is left out. On TiN(100) its bound state already has a bond far longer than in the gas, and so is partly reacted. On Si₃N₄ the precursor is taken up by reacting (RuO₄ → RuO₄*, with new covalent bonds), at about 10^-5 s⁻¹, or at about 10^-3 s⁻¹ if the product of another path (N–H* + RuO₄ → N–RuO₃(OH)*), which can fall back, is used up at once. Its calculated uptake is at least tenfold faster on TiN(100) by all 3 methods."}}, "run_times": {"about": "Measured hours of all the calculations that this pair draws on, most of which other records share. A card is a GPU.", "programs": ["dft", "dft", "PET-MAD-S 1.6.0", "dft-python", "simple-dftd3 1.7"], "r²SCAN+rVV10": {"core_hours": 2056.85}, "rev-vdW-DF2": {"core_hours": 177.41}, "optB88-vdW": {"core_hours": 242.11}, "HSE06-D3(BJ)": {"core_hours": 1.64, "card_hours": 0.13}, "ωB97M-V": {"core_hours": 3.89, "card_hours": 0.12}, "searches, and other runs": {"core_hours": 807.02, "card_hours": 0.21}}}